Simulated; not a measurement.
{"formula": "FeRhPd6", "space_group": "P4/mmm", "property": "relaxed structure and formation energy", "method": {"name": "r²SCAN", "program": "dft", "known_error": "On magnetic metals in our tests, it missed measured formation enthalpies by 0.08 eV per atom and volumes by 2% on average. Its competing phases and elements may have used any of our builds. Put on one zero, their energies agreed within 0.13 meV per atom in nine of ten, but about one magnetic run in fifty ended in another state."}, "notes": ["A learned potential took the relaxation's first steps, and DFT finished it. No distortion of lower symmetry was looked for, except any that an order of spins or orbitals brings, so the crystal may be unstable against one.", "The hull is built from a list of measured and predicted phases of these elements, in the same method. Most of those were relaxed by a learned potential and then loosely by DFT, which in a few left the potential's cell as it was.", "In our tests the cohesive energies of 22 transition metals missed by 0.4 eV per atom on average, and a compound carries its elements' errors in proportion.", "The states at the Fermi level are averaged over about 0.1 eV.", "A label such as Pd1 counts that element's sites, in the structure's order.", "The formation energy is relative to ferromagnetic bcc Fe, fcc Rh and fcc Pd (ferromagnetic in r²SCAN, unlike the real metal; the moments lower that metal by about 10 meV per Pd atom).", "Our list of phases has no other structure of this formula, so none was compared.", "r²SCAN puts the magnetic metals Cr, Fe and Co too low in energy beside many of their compounds, so one that has been made can seem unstable, most of all where that element is among its competing phases. In our tests, the formation energies of CoSb, Co₂P, Zr₂Co, HfCo₂, FeGe, FeSi and Cr₃Si lay about 0.1 to 0.2 eV per atom above measured ones, but those of Pt's alloys with Cr or Fe (CrPt₃, FePt, FePt₃ and Fe₃Pt) lay about as far below.", "The calculation leaves out spin–orbit coupling, which is strong on Rh, and can change or remove the moments, and with them the order and any gap.", "r²SCAN can give a metal moments that are too large, or that the real one lacks, and can choose the wrong order."], "structure": {"cell": {"a": 3.878, "c": 7.754}, "sites": [["Fe", "1a", 0, 0, 0], ["Rh", "1b", 0, 0, 0.5], ["Pd", "1c", 0.5, 0.5, 0], ["Pd", "1d", 0.5, 0.5, 0.5], ["Pd", "4i", 0, 0.5, 0.2452]], "relaxed_in": "r²SCAN", "before_relaxation": {"source": "a calculated one from the Alexandria database", "space_group": "P4/mmm", "cell": {"a": 3.907, "c": 7.83}, "sites": [["Fe", "1a", 0, 0, 0], ["Rh", "1b", 0, 0, 0.5], ["Pd", "1c", 0.5, 0.5, 0], ["Pd", "1d", 0.5, 0.5, 0.5], ["Pd", "4i", 0, 0.5, 0.2446]]}}, "values": {"formation_energy_eV_per_atom": -0.038, "energy_above_hull_meV_per_atom": 68, "cohesive_energy_eV_per_atom": 4.38, "band_gap_eV": 0.0, "states_at_fermi_level_per_eV_per_atom": 0.94, "unenhanced_sommerfeld_coefficient_mJ_per_K2_per_mol_of_atoms": 2.22, "density_g_per_cm3": 11.35, "volume_Å3_per_atom": 14.58, "magnetic_order": "ferromagnetic", "kind_of_order_is_decided_in_this_method": true, "net_moment_μB_per_formula_unit": 6.74, "dimensions_of_bonding": 3, "is_polar": false, "nearest_neighbours_Å": {"Fe–Pd": 2.72, "Pd–Pd": 2.72, "Rh–Pd": 2.74}, "neighbours": {"Fe": "12 Pd (8 at 2.72 and 4 at 2.74 Å) [cuboctahedron]", "Rh": "12 Pd (4 at 2.74 and 8 at 2.77 Å) [cuboctahedron]", "Pd1": "8 Pd at 2.72 Å and 4 Fe at 2.74 Å [cuboctahedron]", "Pd2": "4 Rh at 2.74 Å and 8 Pd at 2.77 Å [cuboctahedron]", "Pd3": "2 Fe at 2.72 Å, 8 Pd (2 at 2.72, 4 at 2.74 and 2 at 2.77 Å) and 2 Rh at 2.77 Å [cuboctahedron]"}, "shortest_distances_of_other_pairs_Å": {"Fe–Rh": 3.88, "Fe–Fe": 3.88, "Rh–Rh": 3.88}, "lowest_mixture_of_other_formulas": [{"formula": "FePd5", "space_group": "Cmmm", "share_of_atoms": 0.5, "formation_energy_eV_per_atom": -0.135, "structure_is_from": "Alexandria"}, {"formula": "FePd8", "space_group": "I4/mmm", "share_of_atoms": 0.375, "formation_energy_eV_per_atom": -0.104, "structure_is_from": "OQMD"}, {"formula": "Rh", "share_of_atoms": 0.125}], "energy_above_that_mixture_meV_per_atom": 68}, "run_times": {"relaxation_and_ground_state": ["The learned potential PET-OMat, first guess at the structure, which DFT may not use (8 atoms): 9 s on 4 vCPUs (AMD EPYC).", "r²SCAN single point, 12 runs: from 11 s (8 atoms, 72 k-points, spin-polarised) to 50 s (16 atoms, 196 k-points, spin-polarised, light settings) on 4 vCPUs (AMD EPYC), summing to 5.5 min.", "r²SCAN single point, 5 runs (spin-polarised): from 19 s (16 atoms, 192 k-points, light settings) to 66 s (32 atoms, 196 k-points) on 16 vCPUs (AMD EPYC), summing to 3.0 min.", "r²SCAN relaxation, 6 runs (spin-polarised): from 11 s (8 atoms, 384 k-points, 4 steps) to 2.0 min (32 atoms, 196 k-points, 4 steps) on 16 vCPUs (AMD EPYC), summing to 5.0 min.", "r²SCAN relaxation, 2 runs (32 atoms, spin-polarised, 5 steps): 45 min (98 k-points) and 71 min (196 k-points) on 32 vCPUs.", "r²SCAN single point, 2 runs (32 atoms, 196 k-points, spin-polarised): 20 to 22 min each on 32 vCPUs (Intel Xeon).", "r²SCAN single point with band energies (8 atoms, 784 k-points, bands at 175 k-points, spin-polarised): 30 s on 16 vCPUs (AMD EPYC).", "Together these used 87 vCPU-hours."]}}